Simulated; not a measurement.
{"formula": "Ce2BiN", "space_group": "P4/nmm", "property": "a calculation that gave no result", "of": {"calculation": "magnetocrystalline anisotropy", "settings": {"functional": "r2SCAN", "self-consistent": false}}, "method": {"name": "magnetocrystalline anisotropy, for the crystal as relaxed in r²SCAN+rVV10", "program": "dft"}, "notes": ["The remaining notes are on the crystal's structure and ground state.", "r²SCAN leaves the 4f electron of trivalent Ce at the Fermi level, which can make an insulator a metal. A partly filled 4f shell has several states in r²SCAN, and a calculation can end in one that is up to 0.1 eV per atom above the lowest.", "r²SCAN+rVV10 can give a metal moments that are too large, or that the real one lacks, and can choose the wrong order."], "caution": "The crystal's structure or ground state is in some doubt; see the notes after the results.", "structure": {"origin_choice": 2, "cell": {"a": 4.709, "c": 9.324}, "sites": [["Ce", "2a", 0.75, 0.25, 0], ["Ce", "2c", 0.25, 0.25, 0.3276], ["Bi", "2c", 0.25, 0.25, 0.6997], ["N", "2c", 0.25, 0.25, 0.0876]], "relaxed_in": "r²SCAN+rVV10", "starting_structure": "a calculated one from the Materials Project"}, "ground_state": {"method": "r²SCAN+rVV10", "program": "dft", "energy_above_hull_meV_per_atom": 0, "magnetic_order": "ferromagnetic", "kind_of_order_is_decided_in_this_method": false}, "notes_on_the_results": {"notes": ["The anisotropy is not settled, since the spins' response to spin–orbit coupling could not be solved.", "The remaining notes are on the crystal's structure and ground state.", "The magnetic order is undecided, since the lowest states are too close to rank with confidence.", "A distortion to a lower symmetry shifts atoms by up to 0.02 Å, which is averaged out in the structure that is given."]}, "run_times": {"this_calculation": ["r²SCAN single point with force-theorem magnetic anisotropy, stopped by an error (16 atoms, 96 k-points, spin-polarised): 3.8 min on 16 vCPUs (AMD EPYC)."]}}